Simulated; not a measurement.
{"formula": "BaAgAs", "space_group": "P-6m2", "property": "band gap under pressure", "method": {"name": "r²SCAN+rVV10, from cells of slightly less and more volume with the shape and atoms relaxed, at 0 K", "program": "dft", "known_error": "In our tests of r²SCAN on nine mostly stiff crystals without moments, the gap's dE/d ln V was on average 1.0 eV from the measured one and its dE/dP 7 meV per GPa, though a soft crystal's error per GPa can be many times that."}, "caution": "The crystal's structure or ground state is in some doubt; see the notes after the results.", "values": {"gap_slope_with_pressure_meV_per_GPa": 52.9, "gap_slope_with_log_volume_eV": -2.74, "least_direct_gap_slope_with_log_volume_eV": -2.92, "hydrostatic_bulk_modulus_GPa": 51.8}, "structure": {"cell": {"a": 4.594, "c": 13.46}, "sites": [["Ba", "1a", 0, 0, 0], ["Ba", "2g", 0, 0, 0.3342], ["Ag", "1d", "1/3", "2/3", 0.5], ["Ag", "2i", "2/3", "1/3", 0.1669], ["As", "1f", "2/3", "1/3", 0.5], ["As", "2h", "1/3", "2/3", 0.1696]], "relaxed_in": "r²SCAN+rVV10", "starting_structure": "a calculated one from the Alexandria database"}, "ground_state": {"method": "r²SCAN+rVV10", "program": "dft", "energy_above_hull_meV_per_atom": 9, "band_gap_eV": 0.2, "magnetic_order": "none"}, "notes_on_the_results": {"notes": ["With 1% less and more volume (steps of 0.01 in ln V), and the shape and atoms relaxed, the pressure changes by +0.53 and −0.51 GPa, which is a bulk modulus of 51.8 GPa. Each 1% of volume changes a by 0.25% and c by 0.51%.", "The r²SCAN+rVV10 gap changes by +27 meV when squeezed and by −28 meV when stretched, so dE/d ln V is −2.74 eV and dE/dP is 52.9 meV per GPa.", "The least direct gap changes by +29 meV when squeezed and by −29 meV when stretched, so its dE/d ln V is −2.92 eV and its dE/dP is 56.4 meV per GPa.", "The remaining notes are on the crystal's structure and ground state.", "The crystal lies 9 meV per atom above another structure of this formula, a measured one (COD 7209304) in space group P6_3/mmc.", "In r²SCAN+rVV10, a gap as narrow as this crystal's is often half the real one, or less."]}, "run_times": {"this_property": ["r²SCAN+rVV10 relaxation in a fixed cell, 5 runs (9 atoms, 192 k-points): from 7 s (1 step) to 11 s (2 steps) on 16 vCPUs (AMD EPYC), summing to 45 s.", "r²SCAN+rVV10 single point with band energies, 3 runs (9 atoms, 147 k-points, bands at 59 k-points): 9 to 10 s each on 16 vCPUs (AMD EPYC), summing to 29 s.", "Together these used 20 vCPU-minutes."]}}